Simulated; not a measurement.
{"series": "Ions by the loss of O from SbO(OH)ₙ, in the gas", "what_changes": "the number of OH ligands, n", "about": "These values are gathered from the members' own records, and the series may have further members that aren't given here. A pair of members is compared in the methods that have both. The methods disagree on it if two put it in opposite orders, each by more than any stated margin, and it's otherwise too close to tell if one is within that margin. Signs are counted likewise. A percentage is null where the mean size is within the margin. Agreement between methods doesn't show that they're right.", "quantities": [{"quantity": "the threshold at 0 K of dissociative attachment, with the electron on what is lost, in eV", "methods_and_checks": ["A threshold is the least energy that an electron has to bring for the parts at rest, with no barrier or resonance calculated, and a negative one means that the step gives out energy. Single points in PySCF, in a triple-zeta basis with diffuse functions (quadruple zeta for CCSD(T)), on ωB97X-D3(BJ) structures, with a shared spin–orbit shift and, unless the value is vertical, zero-point energy. A member may never have been made. Each ion has the lowest form that any start reached. Other isomers weren't searched for, and may lie lower. Thresholds of attachment aren't checked against measurements."], "members": [{"member": "e⁻ + SbO → Sb + O⁻", "ωB97M-V": 2.63, "PBE0-D3(BJ)": 2.65, "r²SCAN-D4": 2.76, "B2GP-PLYP-D3(BJ)": 2.88, "CCSD(T)": 2.76}, {"member": "e⁻ + SbO(OH) → Sb(OH) + O⁻", "ωB97M-V": 3.24, "PBE0-D3(BJ)": 3.24, "r²SCAN-D4": 3.36, "B2GP-PLYP-D3(BJ)": 3.47, "CCSD(T)": 3.48}, {"member": "e⁻ + SbO(OH)2 → Sb(OH)2 + O⁻", "ωB97M-V": 1.77, "PBE0-D3(BJ)": 1.85, "r²SCAN-D4": 1.93, "B2GP-PLYP-D3(BJ)": 1.77, "CCSD(T)": 1.85}], "agreement": {"margin": 0.05, "all methods": {"on_each_member's_sign": {"agree": 3, "disagree": 0}, "on_each_pair's_order": {"agree": 3, "disagree": 0}}, "PBE0-D3(BJ) against ωB97M-V": {"on_each_member's_sign": {"agree": 3, "disagree": 0}, "on_each_pair's_order": {"agree": 3, "disagree": 0}, "mean_difference": 0.0333, "mean_absolute_difference_as_percent_of_the_mean_size": 1.3, "mean_absolute_difference_in_changes_between_members_as_percent_of_their_mean_size": 5.4}, "r²SCAN-D4 against ωB97M-V": {"on_each_member's_sign": {"agree": 3, "disagree": 0}, "on_each_pair's_order": {"agree": 3, "disagree": 0}, "mean_difference": 0.137, "mean_absolute_difference_as_percent_of_the_mean_size": 5.4, "mean_absolute_difference_in_changes_between_members_as_percent_of_their_mean_size": 2.7}, "B2GP-PLYP-D3(BJ) against ωB97M-V": {"on_each_member's_sign": {"agree": 3, "disagree": 0}, "on_each_pair's_order": {"agree": 3, "disagree": 0}, "mean_difference": 0.16, "mean_absolute_difference_as_percent_of_the_mean_size": 6.3, "mean_absolute_difference_in_changes_between_members_as_percent_of_their_mean_size": 17.0}, "CCSD(T) against ωB97M-V": {"on_each_member's_sign": {"agree": 3, "disagree": 0}, "on_each_pair's_order": {"agree": 3, "disagree": 0}, "mean_difference": 0.15, "mean_absolute_difference_as_percent_of_the_mean_size": 5.9, "mean_absolute_difference_in_changes_between_members_as_percent_of_their_mean_size": 10.9}}}, {"quantity": "the threshold at 0 K of dissociative ionisation, in eV", "methods_and_checks": ["A threshold is the least energy that an electron has to bring for the parts at rest, with no barrier or resonance calculated, and a negative one means that the step gives out energy. Single points in PySCF, in a triple-zeta basis with diffuse functions (quadruple zeta for CCSD(T)), on ωB97X-D3(BJ) structures, with a shared spin–orbit shift and, unless the value is vertical, zero-point energy. A member may never have been made. Each ion has the lowest form that any start reached. Other isomers weren't searched for, and may lie lower. The check that follows covers only the members that are marked as within it. On 16 measured thresholds of dissociative ionisation (of halomethanes, three hydrides and three carbonyls), ωB97M-V is off by a mean of 0.25 eV (2.1%), which passes the limit of 3% that was set beforehand, as do its trends."], "members": [{"member": "e⁻ + SbO → Sb⁺ + O + 2 e⁻", "note": "One determinant may give only part of the spin–orbit lowering of the free Sb⁺, so thresholds that produce it may be too high.", "ωB97M-V": 12.68, "PBE0-D3(BJ)": 12.75, "r²SCAN-D4": 13.12, "B2GP-PLYP-D3(BJ)": 12.87, "CCSD(T)": 12.86}, {"member": "e⁻ + SbO(OH) → Sb(OH)⁺ + O + 2 e⁻", "ωB97M-V": 12.64, "PBE0-D3(BJ)": 12.63, "r²SCAN-D4": 12.92, "B2GP-PLYP-D3(BJ)": 12.77, "CCSD(T)": 12.84}, {"member": "e⁻ + SbO(OH)2 → Sb(OH)2⁺ + O + 2 e⁻", "ωB97M-V": 10.65, "PBE0-D3(BJ)": 10.66, "r²SCAN-D4": 10.84, "B2GP-PLYP-D3(BJ)": 10.5, "CCSD(T)": 10.61}], "agreement": {"margin": 0.05, "all methods": {"on_each_member's_sign": {"agree": 3, "disagree": 0}, "on_each_pair's_order": {"agree": 2, "disagree": 0, "too_close_to_tell": 1}}, "PBE0-D3(BJ) against ωB97M-V": {"on_each_member's_sign": {"agree": 3, "disagree": 0}, "on_each_pair's_order": {"agree": 2, "disagree": 0, "too_close_to_tell": 1}, "mean_difference": 0.0233, "mean_absolute_difference_as_percent_of_the_mean_size": 0.3, "mean_absolute_difference_in_changes_between_members_as_percent_of_their_mean_size": 3.9}, "r²SCAN-D4 against ωB97M-V": {"on_each_member's_sign": {"agree": 3, "disagree": 0}, "on_each_pair's_order": {"agree": 2, "disagree": 0, "too_close_to_tell": 1}, "mean_difference": 0.303, "mean_absolute_difference_as_percent_of_the_mean_size": 2.5, "mean_absolute_difference_in_changes_between_members_as_percent_of_their_mean_size": 12.3}, "B2GP-PLYP-D3(BJ) against ωB97M-V": {"on_each_member's_sign": {"agree": 3, "disagree": 0}, "on_each_pair's_order": {"agree": 2, "disagree": 0, "too_close_to_tell": 1}, "mean_difference": 0.0567, "mean_absolute_difference_as_percent_of_the_mean_size": 1.3, "mean_absolute_difference_in_changes_between_members_as_percent_of_their_mean_size": 16.7}, "CCSD(T) against ωB97M-V": {"on_each_member's_sign": {"agree": 3, "disagree": 0}, "on_each_pair's_order": {"agree": 2, "disagree": 0, "too_close_to_tell": 1}, "mean_difference": 0.113, "mean_absolute_difference_as_percent_of_the_mean_size": 1.2, "mean_absolute_difference_in_changes_between_members_as_percent_of_their_mean_size": 11.8}}}, {"quantity": "the threshold at 0 K of dissociative attachment, with the electron on what remains, in eV", "methods_and_checks": ["A threshold is the least energy that an electron has to bring for the parts at rest, with no barrier or resonance calculated, and a negative one means that the step gives out energy. Single points in PySCF, in a triple-zeta basis with diffuse functions (quadruple zeta for CCSD(T)), on ωB97X-D3(BJ) structures, with a shared spin–orbit shift and, unless the value is vertical, zero-point energy. A member may never have been made. Each ion has the lowest form that any start reached. Other isomers weren't searched for, and may lie lower. Thresholds of attachment aren't checked against measurements."], "members": [{"member": "e⁻ + SbO → Sb⁻ + O", "ωB97M-V": 3.03, "PBE0-D3(BJ)": 2.96, "r²SCAN-D4": 3.17, "B2GP-PLYP-D3(BJ)": 3.29, "CCSD(T)": 3.17}, {"member": "e⁻ + SbO(OH) → Sb(OH)⁻ + O", "ωB97M-V": 3.62, "PBE0-D3(BJ)": 3.56, "r²SCAN-D4": 3.82, "B2GP-PLYP-D3(BJ)": 3.85, "CCSD(T)": 3.81}, {"member": "e⁻ + SbO(OH)2 → Sb(OH)2⁻ + O", "ωB97M-V": 2.19, "PBE0-D3(BJ)": 2.23, "r²SCAN-D4": 2.46, "B2GP-PLYP-D3(BJ)": 2.15, "CCSD(T)": 2.15}], "agreement": {"margin": 0.05, "all methods": {"on_each_member's_sign": {"agree": 3, "disagree": 0}, "on_each_pair's_order": {"agree": 3, "disagree": 0}}, "PBE0-D3(BJ) against ωB97M-V": {"on_each_member's_sign": {"agree": 3, "disagree": 0}, "on_each_pair's_order": {"agree": 3, "disagree": 0}, "mean_difference": -0.03, "mean_absolute_difference_as_percent_of_the_mean_size": 1.9, "mean_absolute_difference_in_changes_between_members_as_percent_of_their_mean_size": 7.7}, "r²SCAN-D4 against ωB97M-V": {"on_each_member's_sign": {"agree": 3, "disagree": 0}, "on_each_pair's_order": {"agree": 3, "disagree": 0}, "mean_difference": 0.203, "mean_absolute_difference_as_percent_of_the_mean_size": 6.9, "mean_absolute_difference_in_changes_between_members_as_percent_of_their_mean_size": 9.1}, "B2GP-PLYP-D3(BJ) against ωB97M-V": {"on_each_member's_sign": {"agree": 3, "disagree": 0}, "on_each_pair's_order": {"agree": 3, "disagree": 0}, "mean_difference": 0.15, "mean_absolute_difference_as_percent_of_the_mean_size": 6.0, "mean_absolute_difference_in_changes_between_members_as_percent_of_their_mean_size": 21.0}, "CCSD(T) against ωB97M-V": {"on_each_member's_sign": {"agree": 3, "disagree": 0}, "on_each_pair's_order": {"agree": 3, "disagree": 0}, "mean_difference": 0.0967, "mean_absolute_difference_as_percent_of_the_mean_size": 4.2, "mean_absolute_difference_in_changes_between_members_as_percent_of_their_mean_size": 16.1}}}]}